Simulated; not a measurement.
{"series": "Reduction of M(VI) with 5 × fluoride, at a net charge of −1, to M(IV), with a proton for each electron", "what_changes": "the element M", "about": "These values are gathered from the members' own records, and the series may have further members that aren't given here. A pair of members is compared in the methods that have both. The methods disagree on it if two put it in opposite orders, each by more than any stated margin, and it's otherwise too close to tell if one is within that margin. Signs are counted likewise. A percentage is null where the mean size is within the margin. Agreement between methods doesn't show that they're right.", "quantities": [{"quantity": "standard potential against the hydrogen electrode, in V, with 12 outer waters", "methods_and_checks": ["Single points in def2-TZVPD and SMD water, with any CCSD(T) in a local approximation (DLPNO) and near its basis limit, on B3LYP-D4's structures and vibrations of the lowest forms that a learned potential proposed, at 25 °C. Any CCSD(T) has ωB97M-V's outer waters. All methods share their arrangements, which scatter by about 6 kJ/mol a solute, so small differences between members may be chance. Against 76 potentials that were measured, or follow from measured constants, ωB97M-V's values with 12 outer waters were 0.20 V off on average (34% of their mean size), with a mean error of +0.12. The other methods' average misses were: PBE0-D3(BJ) 0.19, r²SCAN-D4 0.31, CCSD(T) 0.08 (on 12). Between like-charged cases that differ only in the ion or the ligand, the 104 changes were off by 35% of their measured mean size, and 96% of the 83 of 0.2 V or more had the right sign. Within one oxidation state, the 46 changes were off by 14% of their measured mean size, and 100% of the 35 of 0.2 V or more had the right sign. The check of ωB97M-V, whose marks were 0.3 V, 50% and 85%, was passed."], "members": [{"member": "Ru", "note": "[RuOF₅]⁻ + 2 H⁺ + 2 e⁻ ⇌ [RuF₅(H₂O)]⁻. For a cluster of [RuOF₅]⁻: Its closed shell is unstable: letting the spins polarise lowers PBE0's energy by 0.01 eV in a small basis, but the energies are the closed shell's. Its record lists a doubt.", "ωB97M-V": 2.17, "PBE0-D3(BJ)": 2.04, "r²SCAN-D4": 1.6}, {"member": "Te", "note": "[TeOF₅]⁻ + 2 H⁺ + 2 e⁻ ⇌ [TeF₅(H₂O)]⁻.", "ωB97M-V": 1.29, "PBE0-D3(BJ)": 1.27, "r²SCAN-D4": 1.17}], "agreement": {"margin": 0.05, "all methods": {"on_each_member's_sign": {"agree": 2, "disagree": 0}, "on_each_pair's_order": {"agree": 1, "disagree": 0}}, "PBE0-D3(BJ) against ωB97M-V": {"on_each_member's_sign": {"agree": 2, "disagree": 0}, "on_each_pair's_order": {"agree": 1, "disagree": 0}, "mean_difference": -0.075, "mean_absolute_difference_as_percent_of_the_mean_size": 4.3, "mean_absolute_difference_in_changes_between_members_as_percent_of_their_mean_size": 12.5}, "r²SCAN-D4 against ωB97M-V": {"on_each_member's_sign": {"agree": 2, "disagree": 0}, "on_each_pair's_order": {"agree": 1, "disagree": 0}, "mean_difference": -0.345, "mean_absolute_difference_as_percent_of_the_mean_size": 19.9, "mean_absolute_difference_in_changes_between_members_as_percent_of_their_mean_size": 51.1}}}, {"quantity": "standard potential against the hydrogen electrode, in V, with no outer waters", "methods_and_checks": ["Single points in def2-TZVPD and SMD water, with any CCSD(T) in a local approximation (DLPNO) and near its basis limit, on B3LYP-D4's structures and vibrations of the lowest forms that a learned potential proposed, at 25 °C. Each species' form was chosen by ωB97M-V, allowing for outer waters, and so needn't be its lowest without them, or in another method. Against 76 potentials that were measured, or follow from measured constants, ωB97M-V's values with no outer waters were 0.47 V off on average (83% of their mean size), with a mean error of +0.43. The other methods' average misses were: PBE0-D3(BJ) 0.36, r²SCAN-D4 0.27, LC-ωPBE-D3(BJ) 0.44, CCSD(T) 0.29 (on 12). Between like-charged cases that differ only in the ion or the ligand, the 104 changes were off by 29% of their measured mean size, and 99% of the 83 of 0.2 V or more had the right sign. Within one oxidation state, the 46 changes were off by 18% of their measured mean size, and 100% of the 35 of 0.2 V or more had the right sign. The check of ωB97M-V, whose marks were 0.3 V, 50% and 85%, was missed."], "members": [{"member": "Ru", "note": "[RuOF₅]⁻ + 2 H⁺ + 2 e⁻ ⇌ [RuF₅(H₂O)]⁻. For [RuOF₅]⁻: Its closed shell is unstable: letting the spins polarise lowers PBE0's energy by 0.02 eV in a small basis, but the energies are the closed shell's. Its record lists a doubt.", "ωB97M-V": 1.89, "PBE0-D3(BJ)": 1.72, "r²SCAN-D4": 1.29, "LC-ωPBE-D3(BJ)": 1.93}, {"member": "Te", "note": "[TeOF₅]⁻ + 2 H⁺ + 2 e⁻ ⇌ [TeF₅]⁻ + H₂O.", "ωB97M-V": 1.37, "PBE0-D3(BJ)": 1.37, "r²SCAN-D4": 1.22, "LC-ωPBE-D3(BJ)": 1.33, "CCSD(T)": 1.27}], "agreement": {"margin": 0.05, "all methods": {"on_each_member's_sign": {"agree": 2, "disagree": 0}, "on_each_pair's_order": {"agree": 1, "disagree": 0}}, "PBE0-D3(BJ) against ωB97M-V": {"on_each_member's_sign": {"agree": 2, "disagree": 0}, "on_each_pair's_order": {"agree": 1, "disagree": 0}, "mean_difference": -0.085, "mean_absolute_difference_as_percent_of_the_mean_size": 5.2, "mean_absolute_difference_in_changes_between_members_as_percent_of_their_mean_size": 32.7}, "r²SCAN-D4 against ωB97M-V": {"on_each_member's_sign": {"agree": 2, "disagree": 0}, "on_each_pair's_order": {"agree": 1, "disagree": 0}, "mean_difference": -0.375, "mean_absolute_difference_as_percent_of_the_mean_size": 23.0, "mean_absolute_difference_in_changes_between_members_as_percent_of_their_mean_size": 86.5}, "LC-ωPBE-D3(BJ) against ωB97M-V": {"on_each_member's_sign": {"agree": 2, "disagree": 0}, "on_each_pair's_order": {"agree": 1, "disagree": 0}, "mean_difference": 0.0, "mean_absolute_difference_as_percent_of_the_mean_size": 2.5, "mean_absolute_difference_in_changes_between_members_as_percent_of_their_mean_size": 15.4}}}]}